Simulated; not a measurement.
{"material": "amorphous Ge₃₄Se₄₃Te₂₃", "nominal_atomic_percent": {"Ge": 34.0, "Se": 43.0, "Te": 23.0}, "how_its_cells_were_made": "A learned potential (a NEP) cooled 6 melts of about 100 atoms (starting temperature 1200 K) at 0.7 K/ps, under 0.3 GPa, and another, PET-MAD, annealed them. VASP, in r²SCAN+rVV10 without spin, then relaxed each glass's atoms and volume at 0 K. The melts were cooled under a load, which was chosen to bring six trial glasses near their measured densities. So fast a quench leaves more disorder than a real glass has, and the composition may really crystallise or unmix.", "cell": "Number 1 of 6. One cell's values scatter about the glass's.", "atoms_in_the_cell": {"Ge": 34, "Se": 43, "Te": 23}, "structure": {"method": "A learned potential's quench, last relaxed in r²SCAN+rVV10 by our DFT code.", "cubic_cell_side_angstrom": 14.642, "positions_angstrom": {"Ge": [[1.0, 3.06, 5.26], [5.57, 4.83, 1.95], [14.07, 9.23, 8.6], [5.29, 13.57, 1.55], [8.47, 3.66, 14.47], [10.41, 7.61, 0.39], [7.7, 14.51, 6.58], [3.29, 14.12, 9.26], [9.04, 5.44, 5.29], [13.2, 13.49, 1.34], [8.57, 11.51, 7.46], [1.52, 1.8, 11.0], [12.26, 11.98, 7.21], [2.78, 5.32, 7.7], [11.32, 0.74, 5.9], [11.75, 4.28, 4.58], [1.75, 6.06, 1.32], [7.63, 9.51, 13.19], [3.75, 2.27, 1.28], [0.03, 4.75, 12.38], [6.08, 1.82, 9.31], [3.47, 3.21, 11.94], [6.13, 6.3, 5.38], [1.87, 9.53, 0.91], [10.88, 0.68, 0.36], [7.03, 0.11, 13.57], [1.85, 0.19, 3.53], [2.49, 5.04, 4.11], [12.89, 9.5, 1.11], [14.29, 6.03, 6.17], [14.25, 8.66, 12.0], [5.42, 9.6, 6.37], [0.57, 6.1, 9.49], [5.05, 11.17, 0.96]], "Se": [[11.92, 13.2, 5.21], [1.78, 6.95, 5.73], [7.54, 5.65, 0.93], [0.14, 9.17, 2.52], [9.88, 2.54, 1.44], [10.89, 9.31, 2.24], [5.08, 0.16, 10.72], [7.48, 14.39, 1.38], [10.79, 4.7, 6.72], [10.58, 10.27, 7.19], [2.19, 5.42, 11.63], [1.54, 11.28, 13.94], [2.28, 7.66, 14.17], [8.11, 7.64, 5.26], [13.44, 5.83, 3.98], [1.44, 8.5, 9.62], [12.96, 7.26, 7.74], [10.02, 5.09, 3.19], [9.08, 1.3, 5.28], [4.22, 13.1, 7.34], [1.09, 0.68, 5.7], [13.28, 0.9, 0.14], [14.41, 3.9, 7.24], [2.02, 12.49, 10.44], [10.91, 13.61, 2.03], [5.73, 1.17, 7.0], [12.84, 7.74, 14.2], [9.91, 8.96, 12.94], [14.31, 10.8, 6.83], [3.53, 10.17, 2.49], [13.29, 6.37, 11.27], [8.81, 13.64, 8.52], [1.87, 1.26, 8.69], [5.43, 2.69, 2.96], [4.78, 6.63, 3.41], [3.53, 3.69, 6.03], [7.08, 4.15, 5.62], [3.76, 4.57, 0.35], [1.54, 2.13, 2.19], [12.5, 2.06, 4.25], [6.65, 2.61, 13.5], [12.63, 9.85, 10.35], [13.98, 2.83, 11.16]], "Te": [[7.32, 12.26, 5.28], [12.36, 13.32, 9.42], [14.56, 4.39, 0.24], [7.23, 9.44, 8.5], [3.85, 0.13, 14.36], [7.34, 10.0, 1.09], [5.06, 9.51, 10.41], [12.3, 1.2, 8.27], [10.01, 12.01, 12.87], [4.73, 4.01, 9.69], [13.13, 11.58, 14.18], [7.54, 11.57, 11.59], [10.21, 4.58, 12.74], [4.05, 11.33, 13.2], [0.58, 12.72, 2.77], [4.35, 14.12, 3.91], [6.13, 7.66, 12.11], [8.62, 4.81, 10.54], [8.67, 2.28, 9.47], [4.98, 7.06, 7.55], [9.78, 0.24, 12.7], [0.77, 14.11, 12.02], [3.33, 10.69, 7.65]]}}, "density": {"method": "The volume that VASP's r²SCAN+rVV10 gave after the learned potential's quench.", "known_error": "It was about 4% under the measured density in 32 chalcogenide glasses and films.", "g_per_cm3": 4.66}, "thermal_conductivity": {"method": "Calculated by the harmonic theory of Allen and Feldman, in r²SCAN+rVV10 without spin, by our plane-wave PAW DFT code. That relaxed the cell's atoms again at its volume, to 0.003 eV/Å, and found its force constants by perturbation theory, at 300 eV and Γ. They were interpolated to 4×4×4 wavevectors, with the long-ranged forces of the Born charges. A mode's diffusivity sums its couplings to the others by the heat flux, and we gave that sum's delta function a Gaussian's standard deviation of 0.36 meV, which is four spacings of the lower half of the modes. The modes have Bose–Einstein statistics, and the structure is frozen at every temperature. Anharmonicity, the long free paths of sound waves, any electrons' heat and a film's interfaces are left out.", "known_error": "It usually reads low, and it failed its check on changes. For about 35 chalcogenide glasses and films at room temperature, it gave a median of about 0.75 of the measured value, and 0.6 to 1.15 for eight in ten. Most bulk selenides read about 0.7, as did Ge₂Sb₂Te₅, the best-measured film, while one laboratory's films and two Te-rich glasses mostly read high. It followed the changes among bulk Ge–Ga–Se glasses, but among like tellurides it did worse than assuming none. Other temperatures are unchecked, and many such glasses soften or crystallise below 600 K.", "at_300_k_w_per_m_k": 0.134, "along_x_y_and_z_at_300_k_w_per_m_k": [0.156, 0.145, 0.103], "by_temperature_w_per_m_k": {"100 K": 0.122, "150 K": 0.129, "200 K": 0.132, "250 K": 0.133, "300 K": 0.134, "400 K": 0.135, "500 K": 0.136, "600 K": 0.136}}, "dielectric_response": {"method": "Perturbation theory in r²SCAN+rVV10 by our DFT code, on one shifted k-point, with the ions' part from the harmonic modes at Γ. One soft mode can dominate that part in a cell.", "known_error": "These weren't checked against measurements, and defect levels in a quenched cell's gap can inflate them. In 99 chalcogenide cells the electronic constant was a median 6% above that of a method in VASP, and the static one 9%. In this cell, the program warned that the k-points may be too few for this response.", "electronic_dielectric_constant": 9.3, "static_dielectric_constant": 14.5, "mean_born_charges_e": {"Ge": 2.24, "Se": -1.46, "Te": -0.58}}, "run_times": ["r²SCAN+rVV10 relaxation, perturbation theory with a field and Allen–Feldman sums in our DFT code (100 atoms): 1,096 s on 16 vCPUs (AMD EPYC)."]}